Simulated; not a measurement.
{"formula": "SrCuAuSi2", "space_group": "I-4m2", "property": "orbital make-up of the electronic states", "method": {"name": "r²SCAN, with Löwdin's projections of the states", "program": "our DFT code", "known_error": "In our tests on 61 crystals, our DFT code and VASP agreed within 0.05 eV on a centre and 1 point on a share nine times in ten, but another choice of orbitals often changes a share by 10 to 60% of itself, and typically moves a centre by 0.1 eV, or by 0.3 for an early metal's d and 0.7 for a metal's p."}, "notes": ["Our DFT code projects the states on free atoms' orbitals, made orthogonal by Löwdin's method, and our own script averages over energy, so counts and shares are approximate.", "A shell's centre is the mean energy of the middle 80% of its filled states, over all its element's atoms, and its marks are the means around their 10% and 90% points. Its count includes its share of the bonds, so a formally empty shell has one too.", "Energies are from the Fermi level, and states are counted down to −12 eV, or −17 for Si 3p. A shell may have gaps between its marks, so its centre is a mean and needn't be a level. Weight in a distant band can pull a mark far out, and the centre too.", "Densities of states are of both spins, and are converged to about 5%, except beside narrow peaks and in dips. Those at the Fermi level are averaged over about 0.1 eV, so beside a steep edge they take in its tail.", "The rest of the states lies in shells that aren't named, such as most elements' outer s, or in no orbital, as between the atoms. Most metals' empty p shells aren't projected on, so their neighbours' counts and shares take in part of that weight.", "The empty d shell of Sr is projected on for the shares, and not for the counts.", "The d shell of Sr is wide enough to take in part of the neighbours' states, so its weight at the Fermi level can be too high.", "These states are calculated without spin–orbit coupling, which would split Au 5d."], "structure": {"cell": {"a": 4.282, "c": 10.125}, "sites": [["Sr", "2a", 0, 0, 0], ["Cu", "2c", 0, 0.5, 0.25], ["Au", "2d", 0, 0.5, 0.75], ["Si", "4e", 0, 0, 0.3812]], "relaxed_in": "r²SCAN", "starting_structure": "a calculated one from the Open Quantum Materials Database"}, "values": {"filled_shells": {"Cu 3d": {"electrons_per_atom": 9.7, "centre_eV": -3.19, "lower_mark_eV": -3.8, "upper_mark_eV": -2.1}, "Au 5d": {"electrons_per_atom": 9.6, "centre_eV": -5.53, "lower_mark_eV": -6.7, "upper_mark_eV": -3.4}, "Si 3p": {"electrons_per_atom": 3.4, "centre_eV": -3.2, "lower_mark_eV": -6.7, "upper_mark_eV": -0.6}}, "states_at_the_fermi_level_per_eV_per_atom": 0.3, "mean_states_per_eV_per_atom_in_ranges_from_the_fermi_level": {"−1.5 to 0 eV": 0.46, "−0.3 to 0 eV": 0.31, "0 to 0.3 eV": 0.29, "0 to 1.5 eV": 0.23}, "shares_at_the_fermi_level_percent": {"Si 3p": 48, "Sr 4d": 19, "Cu 3d": 8, "Au 5d": 7, "the rest": 17}, "states_at_the_fermi_level_per_eV_per_atom_of_its_element": {"Sr 4d": 0.28, "Cu 3d": 0.12, "Au 5d": 0.11, "Si 3p": 0.36}}, "ground_state": {"method": "r²SCAN", "program": "our DFT code", "energy_above_hull_meV_per_atom": 34, "magnetic_order": "none"}, "notes_on_the_results": {"notes": ["Within 1.5 eV of the Fermi level the density of states, per eV and atom and averaged over about 0.1 eV, is highest (0.56) at −1.15 eV. It stays above half of that from −2.33 to +0.23 eV, which reaches beyond those 1.5 eV. Within 1.5 eV of the Fermi level it is lowest (0.14) at +1.40 eV."]}, "run_times": {"this_property": ["Our DFT code, r²SCAN single point with density of states, 2 runs (5 atoms, 9×9×9 k-mesh, 17×17×17 k-mesh for the density of states): 43 to 56 s each on 4 vCPUs (AMD EPYC).", "Of these, the runs added for the analysis of the shells (methods run: r²SCAN) used 3.7 vCPU-minutes.", "Of these, the runs added for the analysis of the Fermi level (methods run: r²SCAN) used 2.9 vCPU-minutes.", "A calculation may also rest on runs that weren't added for it."]}}